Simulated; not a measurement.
{"formula": "Cu3FeS4", "space_group": "I-42m", "property": "phonon-limited electrical resistivity", "method": {"name": "Harmonic phonons and their coupling to each spin's electrons by linear response in PBEsol, without spin–orbit coupling, and then the Boltzmann equation with the spins held in the ground state's order, whose result our own script scales to the converged plasma energies", "program": "our DFT code", "known_error": "It leaves out magnons and disorder of the spins, and in our tests it gave 0.24 to 0.79 times the measured resistivities of seven magnets that are ordered at 300 K, and Fe's current a polarisation of 21%, against 77% measured in a film (arXiv:2412.20531)."}, "notes": ["The mesh of phonons stands for a supercell 14 Å wide.", "The resistivity that is given without an axis is the inverse of the conductivity's mean over directions, any mean free path is a mean too, and each plasma energy a root mean square.", "Magnons and disorder of the spins are left out. They add to the resistivity and mix the two spins' currents, the more so the nearer the ordering temperature is, which isn't calculated here.", "A magnet's phonons are interpolated plainly, with no correction from the mesh for the Fermi surface, which can put λ a fifth or more off.", "These numbers are for spins that are held in order, which can itself make directions differ. If the real crystal orders only below 300 K, or not at all, then at 300 K its current isn't polarised, and any disordered moments may scatter more than the phonons do.", "It's in PBEsol since we don't run r²SCAN's linear response on magnets.", "The remaining notes are on the crystal's structure and ground state.", "Without a U, r²SCAN can turn an insulating sulfide or selenide with moments into a metal, as r²SCAN did GaV₄S₈ in our tests, though most such metals had no gap in HSE06 either.", "r²SCAN can give a metal moments that are too large, or that the real one lacks, and can choose the wrong order."], "caution": "Some of these results are doubtful; see the notes after them.", "structure": {"cell": {"a": 5.216, "c": 10.363}, "sites": [["Cu", "2a", 0, 0, 0], ["Cu", "4d", 0, 0.5, 0.25], ["Fe", "2b", 0, 0, 0.5], ["S", "8i", 0.2477, 0.2477, 0.3758]], "relaxed_in": "r²SCAN", "starting_structure": "a calculated one from the Materials Project"}, "values": {"resistivity_300K_microohm_cm": 59, "resistivity_by_axis_300K_microohm_cm": {"a": 61, "c": 56}, "current_weighted_mean_free_path_300K_nm": 3.9, "currents_spin_polarisation_towards_the_majority_percent": 48, "largest_size_of_that_polarisation_along_any_direction_percent": 54, "carriers_by_spin": {"majority": {"plasma_energy_eV": 3.0, "states_at_fermi_level_per_eV_per_atom": 0.31, "electron_phonon_coupling_lambda": 0.63, "transport_electron_phonon_coupling": 0.64}, "minority": {"plasma_energy_eV": 1.0, "states_at_fermi_level_per_eV_per_atom": 0.13, "electron_phonon_coupling_lambda": 0.19, "transport_electron_phonon_coupling": 0.2}}}, "ground_state": {"method": "r²SCAN", "program": "our DFT code", "energy_above_hull_meV_per_atom": 5, "magnetic_order": "ferromagnetic"}, "repeats": [{"of": "the Boltzmann equation for a magnet", "report": ["Resistivity of a magnet: ABINIT couldn't repeat it. On the meshes that this cell needs, the calculation could outlast the 20 hours that a run is given here."]}], "notes_on_the_results": {"notes": ["The values aren't for the structure given, but for the one to which it relaxes again in PBEsol, where its volume is 4.9% smaller. The moments within its atoms' spheres are 37% below the ground state's, and its net moment is 2.69 μB per formula unit, against the ground state's 3.03.", "The current is shared between the spins by Ziman's formula, as if only phonons scattered, and no collision flipped a spin. Its polarisation is then +48% in the mean over directions, and runs from +44% to +54% with the direction.", "Any mean free path isn't scaled to the converged plasma energies, and its convergence wasn't checked. With an eighth of the points on the mesh for the Fermi surface, the resistivity differs by under 1%. For a spin that carries much of the current, the density of states on the mesh for the Fermi surface is 7% below the converged one, so λ is probably about as much too low. The phonons' own mesh wasn't refined. At q = (0.5, 0, 0.5) in the reciprocal axes of the cell that is given, where a distortion would double the primitive cell, the phonons are merely interpolated, so an instability there could be missed."]}, "run_times": {"this_property": ["Our DFT code, PBEsol single point, 2 runs (8 atoms, spin-polarised): 8 s (75 k-points) and 37 s (800 k-points) on 4 vCPUs (Intel Xeon).", "Our DFT code, PBEsol relaxation (8 atoms, 245 k-points, spin-polarised, 5 steps): 25 s on 4 vCPUs (Intel Xeon).", "Our DFT code, PBEsol DFPT electron–phonon coupling with its ground state and Boltzmann resistivity (8 atoms, 128 k-points, 16-point q-mesh, 3,456-point fine k- and q-mesh, spin-polarised): 15 min on 60 vCPUs (Intel Xeon).", "Together these used 15 vCPU-hours."]}}